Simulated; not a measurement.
{"material": "Ir₂Si on AlGaN₂(000-1)", "family": "contacts to nitride semiconductors", "design": {"semiconductor": "AlGaN2", "face": "(000-1)", "contact": "Ir2Si"}, "name": "Ir₂Si on AlGaN₂(000-1)", "semiconductor": "AlGaN2", "semiconductor_face": "(000-1)", "contact": "Ir2Si", "contact_structure": "Co₂Si type", "contact_space_group": "Pnma", "spin": "none, so any magnetic order is left out", "terminating_element": null, "segregated_element": null, "method": "Periodic cells of alternating semiconductor and contact, each with two interfaces and its own orientation of the contact, which takes the strain. The learned potential PET-MAD chose each cell's endings and arrangement. Our DFT code then relaxed all but the semiconductor's middle in r²SCAN (PAW, 480 eV). A barrier joins r²SCAN's Fermi level to the bulk's HSE06 band edges through the electrostatic potential in that middle, with spin–orbit coupling in the valence edge. It is the named face's, and the interface energy is the mean of that face's and the opposite one's. The interface energy is against the bulk semiconductor and the strained contact, whose strain energy is the learned potential's, at the chemical potentials given, which are in the middle of any range that is left free, and against the pure element for any added atoms. That with no reservoir has each cell at the potentials that favour it least, of those that the two crystals allow with the difference between the two mixed elements held as given. A relaxation has settled once its forces are under 0.12 eV/Å and the next step promises under 0.03 eV, or once they are under 0.35 eV/Å and two steps have gained under 0.03 eV.", "check_against_measurements": {"summary": "This method failed its comparison with measurements on such contacts. Against published electron barriers of 13 contacts on GaN and AlN, it was 1.16 eV off (root mean square), though studies of n-type and p-type layers differ by more than that among themselves. Within one study, the difference between two contacts was 1.00 eV off, which is worse than the 0.42 eV of predicting none. AlGaN₂, BN, most compounds and interface energies are unchecked. That comparison came before the search was made to favour stoichiometric faces, and a rerun of most of its cases was still worse than predicting none. The calculated gaps of GaN and AlN are 3.15 and 5.61 eV, against a measured 3.43 (Liu et al., MRS Proceedings) and 6.02 (Physical Review B 82, 075208, 2010). So these values are this method's, and aren't known to be a real contact's.", "properties": {}}, "notes": ["across this face the ordered alloy is a stack of pure planes, and each face is tried with only three of its four endings, so which parent compound's layer the contact meets, and a surplus of up to a plane, needn't be a preference", "on this polar face the barrier is rough, as the potential's slope in the semiconductor's middle is followed in a straight line to the face", "every interface is clean and at 0 K; the search lets the outer 3 to 4 Å of each crystal mix, which for a reactive metal can take up most or all of the contact, as that may be only 11 Å thick", "the search is short and can miss the lowest arrangement, and the barriers have no image lowering or band bending", "the k-mesh is shifted to leave out the zone's centre, so states at a band's very edge aren't sampled; a negative barrier means that the Fermi level lies in the band, and its size is rough", "VASP supplied the band edges' small steps from the k-mesh to the true extrema, and the spin–orbit shift", "the two mixed elements' chemical potentials differ as the energies of formation of AlN and GaN do, or as nearly as the contact allows", "in choosing the cells, any more or less N than a stoichiometric face has was priced at whichever end of the semiconductor's range of chemical potentials favours it least", "AlGaN₂ is an ordered crystal, which stands for the alloy with equal parts", "the search could add or remove outer atoms, so the element that meets the contact needn't be the one that usually ends this face"], "electron_barrier_eV": 1.62, "hole_barrier_eV": 2.57, "hse06_band_gap_eV": 4.18, "interface_energy_J_per_m2": 1.87, "interface_energy_with_no_reservoir_J_per_m2": 2.29, "values_are": "means over the cells", "cells_without_a_result": 0, "barrier_standard_error_eV": 0.19, "barrier_standard_error_is": "from the 0.27 eV by which such a contact's cells usually scatter", "chemical_potentials_against_the_elements_eV": {"Al": -2.6, "Ga": -0.65, "N": -0.65, "Ir": -0.37, "Si": -0.74}, "cells": [{"contact_face": "(100)", "contact_strains_percent": [4.4, -6.0], "area_angstrom2": 60.0, "formula": "Al35Ga28Ir34N63Si21", "electron_barrier_eV": 1.51, "hole_barrier_eV": 2.68, "interface_energy_J_per_m2": 1.77, "rough_electron_barrier_at_the_opposite_face_eV": 1.94, "k_mesh": [4, 4, 1], "largest_force_eV_per_angstrom": 0.084, "relaxation_settled": true, "thickest_mixed_layer_angstrom": 0.0, "contact_atoms": 55, "contact_atoms_over_3.6_angstrom_from_the_semiconductors": 36, "structure_from_the_learned_potential": {"lattice_angstrom": [[6.291, 5.448, 0.0], [-7.864, 2.724, 0.0], [1.747, -1.655, 36.201]], "species": ["Si", "Si", "Ir", "Ir", "Ir", "Ir", "Ir", "Ir", "Ir", "Si", "Ir", "Si", "Ir", "Si", "Si", "Al", "Al", "Al", "Al", "N", "Al", "Al", "N", "N", "N", "N", "N", "N", "Al", "Ga", "Ga", "Ga", "Ga", "Ga", "Ga", "N", "N", "N", "N", "N", "N", "N", "Ga", "Al", "Al", "Al", "Al", "Al", "Al", "Al", "N", "N", "N", "N", "N", "N", "N", "Ga", "Ga", "Ga", "Ga", "Ga", "Ga", "Ga", "N", "N", "N", "N", "N", "N", "N", "Al", "Al", "Al", "Al", "Al", "Al", "Al", "N", "N", "N", "N", "N", "N", "N", "Ga", "Ga", "Ga", "Ga", "Ga", "Ga", "Ga", "N", "N", "N", "N", "N", "N", "N", "Al", "Al", "Al", "Al", "Al", "Al", "Al", "N", "N", "N", "N", "N", "N", "N", "Ga", "Ga", "Ga", "Ga", "Ga", "Ga", "Ga", "N", "N", "N", "N", "N", "N", "N", "Al", "Al", "Al", "Al", "Al", "Al", "Al", "N", "N", "N", "N", "N", "N", "N", "Si", "Si", "Si", "Si", "Si", "Ir", "Ir", "Ir", "Ir", "Ir", "Ir", "Ir", "Ir", "Ir", "Si", "Si", "Si", "Si", "Ir", "Ir", "Ir", "Ir", "Ir", "Ir", "Ir", "Ir", "Si", "Si", "Si", "Si", "Ir", "Ir", "Ir", "Ir", "Ir", "Ir", "Ir", "Ir", "Si", "Si"], "cartesian_positions_angstrom": [[-0.042, 6.79, -15.43], [-3.186, 4.052, -15.119], [2.999, 3.066, -15.03], [-0.084, 0.236, -14.986], [1.22, 5.136, -14.366], [-2.701, 5.578, -13.219], [3.789, 5.412, -13.362], [-4.735, 3.705, -13.083], [0.884, 2.643, -13.175], [2.039, 6.938, -13.08], [-2.04, 2.763, -12.996], [-0.573, 4.582, -13.01], [-0.355, 6.972, -12.713], [-0.339, 0.707, -12.758], [2.996, 3.413, -12.414], [3.216, 5.523, -10.671], [-4.756, 2.793, -10.626], [1.392, 2.638, -10.594], [-1.61, 2.734, -10.562], [3.095, 3.59, -10.524], [-0.002, 5.566, -10.486], [-1.489, 8.065, -10.41], [1.647, 6.374, -9.972], [-0.035, 3.688, -9.949], [-1.527, 0.884, -9.943], [-3.168, 3.632, -9.919], [-6.295, 3.64, -9.851], [-1.619, 6.305, -9.805], [-3.047, 5.359, -10.656], [1.59, 6.369, -7.986], [-0.021, 3.654, -7.974], [-1.549, 0.914, -7.968], [-6.28, 3.621, -7.915], [-3.155, 3.618, -7.976], [-1.58, 6.345, -7.88], [-3.15, 5.421, -7.262], [3.158, 5.462, -7.306], [1.546, 2.728, -7.291], [-1.574, 2.726, -7.303], [0.024, 5.455, -7.291], [-4.709, 2.713, -7.28], [-0.002, 0.002, -7.269], [3.142, 3.626, -7.663], [-4.715, 2.72, -5.381], [-3.133, 5.429, -5.344], [-1.573, 2.726, -5.393], [0.012, 5.448, -5.385], [-0.001, 0.001, -5.374], [1.549, 2.718, -5.358], [3.15, 5.471, -5.365], [-6.29, 3.631, -4.819], [3.142, 3.634, -4.846], [-3.145, 3.622, -4.812], [-1.569, 6.352, -4.821], [-1.572, 0.913, -4.818], [-0.007, 3.633, -4.818], [1.575, 6.356, -4.816], [-6.291, 3.632, -2.846], [3.145, 3.632, -2.846], [-3.145, 3.632, -2.846], [-1.573, 6.356, -2.846], [-1.573, 0.908, -2.846], [0.0, 3.632, -2.846], [1.573, 6.356, -2.846], [-4.718, 2.724, -2.178], [-3.145, 5.448, -2.178], [-1.573, 2.724, -2.178], [0.0, 5.448, -2.178], [0.0, 0.0, -2.178], [1.573, 2.724, -2.178], [3.145, 5.448, -2.178], [-4.718, 2.724, -0.286], [-3.145, 5.448, -0.286], [-1.573, 2.724, -0.286], [0.0, 5.448, -0.286], [0.0, 0.0, -0.286], [1.573, 2.724, -0.286], [3.145, 5.448, -0.286], [-6.291, 3.632, 0.286], [3.145, 3.632, 0.286], [-3.145, 3.632, 0.286], [-1.573, 6.356, 0.286], [-1.573, 0.908, 0.286], [0.0, 3.632, 0.286], [1.573, 6.356, 0.286], [-6.291, 3.632, 2.252], [3.145, 3.632, 2.252], [-3.145, 3.632, 2.252], [-1.573, 6.356, 2.252], [-1.573, 0.908, 2.252], [0.0, 3.632, 2.252], [1.573, 6.356, 2.252], [-4.718, 2.724, 2.919], [-3.145, 5.448, 2.919], [-1.573, 2.724, 2.919], [0.0, 5.448, 2.919], [0.0, 0.0, 2.919], [1.573, 2.724, 2.919], [3.145, 5.448, 2.919], [-4.716, 2.724, 4.806], [-3.145, 5.448, 4.799], [-1.574, 2.728, 4.802], [0.001, 5.448, 4.807], [0.004, 0.001, 4.805], [1.574, 2.722, 4.806], [3.144, 5.45, 4.806], [-6.287, 3.631, 5.396], [3.151, 3.628, 5.394], [-3.145, 3.639, 5.407], [-1.579, 6.354, 5.393], [-1.571, 0.912, 5.383], [-0.003, 3.628, 5.391], [1.57, 6.358, 5.397], [-1.578, 6.346, 7.338], [-1.574, 0.912, 7.321], [3.154, 3.631, 7.34], [-0.008, 3.625, 7.338], [-3.156, 3.643, 7.359], [-6.27, 3.636, 7.347], [1.567, 6.367, 7.355], [-4.705, 2.732, 8.058], [-0.015, 5.436, 8.008], [3.156, 5.447, 7.99], [-1.574, 8.169, 7.996], [1.577, 2.739, 8.013], [-1.594, 2.718, 8.047], [-3.142, 5.458, 8.099], [0.065, 5.426, 9.881], [-1.515, 8.181, 9.845], [3.086, 5.482, 9.848], [-4.736, 2.686, 9.971], [1.572, 2.699, 9.886], [-1.615, 2.723, 9.91], [-3.13, 5.495, 9.983], [1.569, 6.335, 10.417], [-6.284, 3.632, 10.411], [-0.05, 3.588, 10.456], [-1.571, 0.853, 10.468], [3.139, 3.71, 10.532], [-3.155, 3.674, 10.628], [-1.49, 6.388, 10.546], [0.138, 3.335, 12.239], [-1.502, 0.707, 12.19], [2.678, 3.807, 12.263], [-0.958, 6.501, 12.24], [-3.209, 3.725, 12.427], [1.65, 1.537, 12.415], [0.993, 5.332, 13.108], [-1.605, 2.459, 13.614], [-4.236, 2.245, 14.004], [-1.546, 8.126, 13.767], [3.567, 5.258, 13.961], [-4.325, 5.141, 13.938], [-1.57, 5.074, 13.916], [0.876, 2.686, 14.823], [-5.639, 3.542, 15.309], [-2.713, 6.637, 15.272], [-1.5, 2.061, 15.945], [1.581, 4.886, 15.454], [-3.042, 3.907, 15.995], [-0.013, 6.587, 15.62], [0.149, 0.57, 16.542], [3.075, 3.353, 16.528], [-0.472, 4.093, 16.817], [2.656, 6.768, 16.768], [-5.16, 3.559, 17.73], [-2.184, 6.265, 17.553], [0.986, 2.503, 17.911], [4.043, 5.202, 18.12], [-2.88, 3.924, 18.423], [0.239, 6.687, 18.05], [-1.376, 1.957, 18.488], [1.642, 4.822, 18.387], [-1.111, 8.264, 19.235], [-4.296, 5.725, 19.27], [-0.865, 4.627, 19.51], [-3.941, 1.868, 19.592], [0.838, 2.654, 20.3], [4.281, 5.582, 20.604], [-5.419, 3.523, 20.508], [-2.179, 6.35, 20.386]]}, "structure_relaxed_in_r2scan": {"lattice_angstrom": [[6.291, 5.448, 0.0], [-7.864, 2.724, 0.0], [1.725, -1.794, 36.274]], "species": ["Si", "Si", "Ir", "Ir", "Ir", "Ir", "Ir", "Ir", "Ir", "Si", "Ir", "Si", "Ir", "Si", "Si", "Al", "Al", "Al", "Al", "N", "Al", "Al", "N", "N", "N", "N", "N", "N", "Al", "Ga", "Ga", "Ga", "Ga", "Ga", "Ga", "N", "N", "N", "N", "N", "N", "N", "Ga", "Al", "Al", "Al", "Al", "Al", "Al", "Al", "N", "N", "N", "N", "N", "N", "N", "Ga", "Ga", "Ga", "Ga", "Ga", "Ga", "Ga", "N", "N", "N", "N", "N", "N", "N", "Al", "Al", "Al", "Al", "Al", "Al", "Al", "N", "N", "N", "N", "N", "N", "N", "Ga", "Ga", "Ga", "Ga", "Ga", "Ga", "Ga", "N", "N", "N", "N", "N", "N", "N", "Al", "Al", "Al", "Al", "Al", "Al", "Al", "N", "N", "N", "N", "N", "N", "N", "Ga", "Ga", "Ga", "Ga", "Ga", "Ga", "Ga", "N", "N", "N", "N", "N", "N", "N", "Al", "Al", "Al", "Al", "Al", "Al", "Al", "N", "N", "N", "N", "N", "N", "N", "Si", "Si", "Si", "Si", "Si", "Ir", "Ir", "Ir", "Ir", "Ir", "Ir", "Ir", "Ir", "Ir", "Si", "Si", "Si", "Si", "Ir", "Ir", "Ir", "Ir", "Ir", "Ir", "Ir", "Ir", "Si", "Si", "Si", "Si", "Ir", "Ir", "Ir", "Ir", "Ir", "Ir", "Ir", "Ir", "Si", "Si"], "cartesian_positions_angstrom": [[-0.176, 6.752, -15.505], [-3.158, 4.006, -15.142], [2.983, 2.954, -15.036], [-0.201, 0.175, -15.005], [1.066, 5.105, -14.455], [-2.793, 5.507, -13.128], [3.698, 5.353, -13.369], [-4.862, 3.594, -12.953], [0.732, 2.506, -13.293], [1.938, 6.86, -13.127], [-2.164, 2.698, -12.964], [-0.653, 4.465, -13.02], [-0.429, 6.832, -12.695], [-0.406, 0.554, -12.752], [2.808, 3.337, -12.682], [3.203, 5.456, -10.582], [-4.736, 2.793, -10.573], [1.488, 2.675, -10.516], [-1.623, 2.734, -10.55], [3.134, 3.614, -10.003], [-0.015, 5.562, -10.472], [-1.49, 8.079, -10.366], [1.633, 6.378, -9.957], [-0.029, 3.678, -9.963], [-1.527, 0.89, -9.933], [-3.16, 3.629, -9.87], [-6.291, 3.638, -9.83], [-1.621, 6.312, -9.782], [-3.114, 5.39, -10.555], [1.597, 6.364, -7.973], [-0.01, 3.647, -7.975], [-1.562, 0.91, -7.954], [-6.28, 3.637, -7.897], [-3.152, 3.634, -7.939], [-1.594, 6.338, -7.862], [-3.18, 5.44, -7.245], [3.156, 5.442, -7.294], [1.565, 2.745, -7.284], [-1.567, 2.727, -7.286], [0.022, 5.452, -7.28], [-4.712, 2.712, -7.262], [-0.002, 0.004, -7.256], [3.141, 3.628, -7.973], [-4.714, 2.72, -5.378], [-3.158, 5.446, -5.365], [-1.571, 2.725, -5.39], [0.011, 5.446, -5.386], [-0.003, 0.004, -5.372], [1.571, 2.733, -5.387], [3.147, 5.446, -5.392], [-6.289, 3.636, -4.807], [3.14, 3.637, -4.799], [-3.143, 3.629, -4.801], [-1.57, 6.353, -4.808], [-1.576, 0.911, -4.806], [-0.002, 3.632, -4.806], [1.577, 6.355, -4.803], [-6.291, 3.632, -2.846], [3.145, 3.632, -2.846], [-3.145, 3.632, -2.846], [-1.573, 6.356, -2.846], [-1.573, 0.908, -2.846], [0.0, 3.632, -2.846], [1.573, 6.356, -2.846], [-4.718, 2.724, -2.178], [-3.145, 5.448, -2.178], [-1.573, 2.724, -2.178], [0.0, 5.448, -2.178], [0.0, 0.0, -2.178], [1.573, 2.724, -2.178], [3.145, 5.448, -2.178], [-4.718, 2.724, -0.286], [-3.145, 5.448, -0.286], [-1.573, 2.724, -0.286], [0.0, 5.448, -0.286], [0.0, 0.0, -0.286], [1.573, 2.724, -0.286], [3.145, 5.448, -0.286], [-6.291, 3.632, 0.286], [3.145, 3.632, 0.286], [-3.145, 3.632, 0.286], [-1.573, 6.356, 0.286], [-1.573, 0.908, 0.286], [0.0, 3.632, 0.286], [1.573, 6.356, 0.286], [-6.291, 3.632, 2.252], [3.145, 3.632, 2.252], [-3.145, 3.632, 2.252], [-1.573, 6.356, 2.252], [-1.573, 0.908, 2.252], [0.0, 3.632, 2.252], [1.573, 6.356, 2.252], [-4.718, 2.724, 2.919], [-3.145, 5.448, 2.919], [-1.573, 2.724, 2.919], [0.0, 5.448, 2.919], [0.0, 0.0, 2.919], [1.573, 2.724, 2.919], [3.145, 5.448, 2.919], [-4.716, 2.723, 4.82], [-3.144, 5.45, 4.802], [-1.573, 2.728, 4.804], [0.003, 5.45, 4.816], [0.002, 0.004, 4.808], [1.573, 2.723, 4.81], [3.143, 5.45, 4.815], [-6.292, 3.635, 5.386], [3.152, 3.628, 5.387], [-3.138, 3.643, 5.395], [-1.579, 6.358, 5.385], [-1.57, 0.916, 5.38], [-0.004, 3.628, 5.384], [1.574, 6.356, 5.396], [-1.58, 6.35, 7.338], [-1.566, 0.91, 7.33], [3.157, 3.633, 7.343], [-0.017, 3.622, 7.34], [-3.143, 3.654, 7.355], [-6.28, 3.648, 7.348], [1.576, 6.362, 7.379], [-4.704, 2.754, 7.983], [-0.023, 5.429, 7.978], [3.177, 5.441, 7.979], [-1.569, 8.165, 7.996], [1.573, 2.753, 7.999], [-1.596, 2.714, 8.051], [-3.14, 5.465, 8.093], [0.083, 5.417, 9.863], [-1.507, 8.166, 9.868], [3.106, 5.494, 9.863], [-4.745, 2.688, 9.892], [1.554, 2.708, 9.89], [-1.619, 2.718, 9.941], [-3.14, 5.503, 9.993], [1.581, 6.362, 10.268], [-6.271, 3.641, 10.329], [-0.059, 3.593, 10.468], [-1.542, 0.842, 10.503], [3.12, 3.718, 10.533], [-3.195, 3.681, 10.582], [-1.471, 6.352, 10.558], [0.09, 3.246, 12.274], [-1.36, 0.768, 12.255], [2.643, 3.837, 12.272], [-0.89, 6.382, 12.252], [-3.422, 3.708, 12.36], [1.605, 1.46, 12.381], [0.956, 5.168, 13.294], [-1.83, 2.535, 13.579], [-4.597, 2.238, 13.824], [-1.429, 7.981, 13.756], [3.554, 5.393, 13.996], [-4.387, 5.177, 13.906], [-1.642, 5.096, 13.999], [0.717, 2.603, 14.802], [-5.686, 3.552, 15.371], [-2.861, 6.632, 15.253], [-1.587, 1.852, 15.865], [1.572, 4.725, 15.599], [-3.15, 3.67, 15.846], [-0.037, 6.433, 15.732], [0.084, 0.418, 16.504], [2.926, 3.025, 16.556], [-0.607, 3.902, 16.851], [2.649, 6.546, 16.792], [-5.213, 3.213, 17.756], [-2.31, 6.104, 17.5], [0.923, 2.275, 17.801], [3.978, 5.002, 18.197], [-2.91, 3.714, 18.261], [0.13, 6.413, 18.119], [-1.459, 1.784, 18.545], [1.596, 4.592, 18.406], [-1.202, 8.045, 19.262], [-4.339, 5.41, 19.289], [-0.94, 4.453, 19.548], [-4.031, 1.582, 19.693], [0.8, 2.456, 20.14], [4.238, 5.411, 20.656], [-5.485, 3.316, 20.529], [-2.297, 6.139, 20.442]]}}, {"contact_face": "(001)", "contact_strains_percent": [5.3, 3.2], "area_angstrom2": 68.5, "formula": "Al40Ga32Ir40N72Si25", "electron_barrier_eV": 1.73, "hole_barrier_eV": 2.46, "interface_energy_J_per_m2": 1.98, "rough_electron_barrier_at_the_opposite_face_eV": 1.49, "k_mesh": [6, 2, 1], "largest_force_eV_per_angstrom": 0.106, "relaxation_settled": true, "thickest_mixed_layer_angstrom": 0.0, "contact_atoms": 65, "contact_atoms_over_3.6_angstrom_from_the_semiconductors": 42, "structure_from_the_learned_potential": {"lattice_angstrom": [[4.718, 2.724, 0.0], [-6.291, 10.896, 0.0], [-2.422, 4.432, 36.966]], "species": ["Ir", "Ir", "Ir", "Ir", "Ir", "Si", "Si", "Si", "Ir", "Ir", "Ir", "Ir", "Si", "Si", "Ir", "Si", "Al", "Al", "N", "Al", "Al", "Al", "Al", "N", "N", "N", "N", "N", "Al", "N", "N", "Al", "Ga", "Ga", "N", "Ga", "Ga", "Ga", "Ga", "N", "N", "N", "N", "N", "N", "N", "Ga", "Ga", "Al", "Al", "Al", "Al", "Al", "Al", "Al", "Al", "N", "N", "N", "N", "N", "N", "N", "N", "Ga", "Ga", "Ga", "Ga", "Ga", "Ga", "Ga", "Ga", "N", "N", "N", "N", "N", "N", "N", "N", "Al", "Al", "Al", "Al", "Al", "Al", "Al", "Al", "N", "N", "N", "N", "N", "N", "N", "N", "Ga", "Ga", "Ga", "Ga", "Ga", "Ga", "Ga", "Ga", "N", "N", "N", "N", "N", "N", "N", "N", "Al", "Al", "Al", "Al", "Al", "Al", "Al", "Al", "N", "N", "N", "N", "N", "N", "N", "N", "Ga", "Ga", "Ga", "Ga", "Ga", "Ga", "Ga", "Ga", "N", "N", "N", "N", "N", "N", "N", "N", "Al", "Al", "Al", "Al", "Al", "Al", "Al", "Al", "N", "N", "N", "N", "N", "N", "N", "N", "Si", "Si", "Si", "Si", "Ir", "Ir", "Ir", "Ir", "Ir", "Si", "Si", "Ir", "Si", "Ir", "Ir", "Ir", "Ir", "Ir", "Ir", "Si", "Si", "Si", "Ir", "Ir", "Ir", "Ir", "Ir", "Ir", "Si", "Si", "Si", "Ir", "Ir", "Ir", "Ir", "Ir", "Ir", "Si", "Si", "Si", "Ir", "Ir", "Ir", "Ir", "Ir", "Ir", "Si", "Si", "Si"], "cartesian_positions_angstrom": [[2.596, 2.278, -15.275], [-1.58, 9.647, -15.021], [0.494, 6.056, -15.104], [-1.846, 4.72, -14.555], [-3.997, 8.148, -14.156], [-1.111, 12.361, -13.666], [0.726, 8.551, -13.642], [3.116, 5.135, -13.553], [0.997, 3.784, -13.426], [-3.211, 11.17, -13.33], [-1.334, 7.441, -13.25], [0.299, 1.048, -12.911], [2.986, 2.601, -12.963], [-0.762, 5.217, -12.625], [1.358, 6.469, -12.478], [-2.789, 9.096, -12.441], [-3.175, 11.072, -10.791], [-1.394, 7.98, -10.695], [-3.092, 9.05, -10.576], [-0.004, 0.14, -10.631], [1.466, 2.734, -10.628], [3.046, 5.513, -10.499], [-3.074, 5.321, -10.473], [1.592, 6.356, -9.623], [-1.55, 11.844, -10.084], [0.039, 9.062, -10.023], [3.072, 3.658, -9.992], [-4.696, 11.831, -9.945], [-4.739, 8.138, -10.542], [-0.047, 3.608, -9.888], [-1.564, 6.322, -9.836], [0.09, 5.454, -10.256], [-1.579, 11.841, -8.065], [0.02, 9.064, -8.002], [-4.737, 8.174, -7.373], [-4.725, 11.822, -7.997], [3.12, 3.633, -7.993], [-1.578, 6.336, -7.887], [-0.007, 3.597, -7.902], [-0.026, 5.419, -7.232], [4.716, 2.72, -7.347], [-3.125, 10.926, -7.344], [1.55, 8.209, -7.234], [-1.541, 8.18, -7.302], [1.582, 2.711, -7.287], [3.17, 5.405, -7.226], [-3.129, 9.091, -7.668], [1.588, 6.346, -7.722], [-0.026, 10.892, -5.393], [-3.145, 10.929, -5.388], [1.569, 8.187, -5.343], [-1.551, 8.168, -5.359], [3.163, 5.423, -5.341], [-0.006, 5.429, -5.341], [0.0, 0.002, -5.418], [1.58, 2.719, -5.383], [-1.572, 11.807, -4.84], [-4.72, 11.795, -4.836], [-0.008, 9.095, -4.817], [-3.152, 9.084, -4.886], [1.575, 6.357, -4.82], [-1.572, 6.365, -4.809], [3.153, 3.61, -4.813], [0.009, 3.619, -4.801], [-1.573, 11.804, -2.846], [-4.718, 11.804, -2.846], [0.0, 9.08, -2.846], [-3.145, 9.08, -2.846], [1.573, 6.356, -2.846], [-1.573, 6.356, -2.846], [3.145, 3.632, -2.846], [0.0, 3.632, -2.846], [0.0, 10.896, -2.178], [-3.145, 10.896, -2.178], [1.573, 8.172, -2.178], [-1.573, 8.172, -2.178], [3.145, 5.448, -2.178], [0.0, 5.448, -2.178], [0.0, 0.0, -2.178], [1.573, 2.724, -2.178], [0.0, 10.896, -0.286], [-3.145, 10.896, -0.286], [1.573, 8.172, -0.286], [-1.573, 8.172, -0.286], [3.145, 5.448, -0.286], [0.0, 5.448, -0.286], [0.0, 0.0, -0.286], [1.573, 2.724, -0.286], [-1.573, 11.804, 0.286], [-4.718, 11.804, 0.286], [0.0, 9.08, 0.286], [-3.145, 9.08, 0.286], [1.573, 6.356, 0.286], [-1.573, 6.356, 0.286], [3.145, 3.632, 0.286], [0.0, 3.632, 0.286], [-1.573, 11.804, 2.252], [-4.718, 11.804, 2.252], [0.0, 9.08, 2.252], [-3.145, 9.08, 2.252], [1.573, 6.356, 2.252], [-1.573, 6.356, 2.252], [3.145, 3.632, 2.252], [0.0, 3.632, 2.252], [0.0, 10.896, 2.919], [-3.145, 10.896, 2.919], [1.573, 8.172, 2.919], [-1.573, 8.172, 2.919], [3.145, 5.448, 2.919], [0.0, 5.448, 2.919], [0.0, 0.0, 2.919], [1.573, 2.724, 2.919], [0.002, 10.903, 4.811], [-3.149, 10.899, 4.808], [1.58, 8.17, 4.811], [-1.57, 8.173, 4.804], [3.148, 5.445, 4.806], [0.001, 5.443, 4.807], [-0.001, 0.004, 4.806], [1.571, 2.723, 4.818], [-1.58, 11.81, 5.388], [-4.724, 11.8, 5.402], [0.003, 9.081, 5.37], [-3.139, 9.086, 5.392], [1.575, 6.346, 5.388], [-1.564, 6.358, 5.392], [3.148, 3.633, 5.399], [-0.006, 3.628, 5.402], [0.001, 9.082, 7.311], [1.572, 6.327, 7.337], [-1.599, 11.819, 7.337], [3.147, 3.634, 7.355], [-1.544, 6.364, 7.35], [-3.125, 9.102, 7.35], [-0.009, 3.624, 7.364], [1.561, 0.906, 7.364], [-3.139, 5.435, 7.95], [-4.727, 8.185, 7.951], [1.579, 2.729, 8.0], [-1.552, 8.185, 8.031], [0.011, 5.43, 8.051], [-3.156, 10.917, 8.05], [4.704, 2.718, 8.072], [3.132, 5.441, 8.073], [-3.085, 5.458, 9.793], [-4.678, 8.219, 9.794], [1.547, 2.709, 9.877], [-1.538, 8.192, 9.936], [-0.009, 5.381, 9.961], [-3.206, 10.923, 9.96], [-1.556, 2.728, 9.97], [-6.278, 10.909, 9.968], [-1.547, 6.354, 10.384], [-3.133, 9.104, 10.383], [0.099, 9.136, 10.425], [1.525, 0.961, 10.502], [0.022, 3.562, 10.506], [1.521, 6.385, 10.529], [-1.572, 11.746, 10.53], [3.097, 3.603, 10.569], [0.791, 9.534, 12.02], [1.536, 6.848, 12.242], [-1.166, 11.533, 12.245], [3.326, 3.739, 12.336], [0.617, 2.179, 12.349], [-1.772, 5.968, 12.468], [-3.58, 9.093, 12.468], [2.945, 5.752, 13.688], [-1.415, 13.302, 13.696], [0.302, 4.086, 13.76], [-4.176, 11.843, 13.752], [-0.316, 8.899, 13.916], [-2.355, 7.716, 13.981], [0.341, 6.36, 14.228], [-2.188, 10.738, 14.222], [2.395, 3.202, 14.543], [-4.254, 8.897, 15.134], [-2.277, 5.494, 15.142], [0.082, 1.872, 15.349], [2.466, 5.724, 16.036], [0.404, 9.321, 16.107], [-1.678, 12.882, 16.044], [0.404, 4.504, 16.232], [-1.74, 8.085, 16.289], [-3.769, 11.716, 16.225], [3.008, 3.55, 17.281], [0.827, 7.156, 17.245], [-1.259, 10.764, 17.274], [0.909, 2.344, 17.499], [-1.293, 5.937, 17.364], [-3.388, 9.532, 17.347], [-1.35, 3.488, 18.19], [-3.466, 7.1, 18.262], [-5.494, 10.701, 18.187], [1.039, 4.84, 18.926], [-1.042, 8.432, 18.968], [-3.167, 12.143, 18.913], [3.164, 3.68, 19.713], [1.165, 7.322, 19.634], [-0.97, 10.956, 19.667], [0.586, 2.148, 19.833], [-1.539, 5.754, 19.759], [-3.558, 9.475, 19.794], [2.863, 5.779, 20.927], [0.635, 9.559, 20.97], [-1.471, 13.166, 20.899], [0.192, 4.313, 21.142], [-1.938, 7.925, 21.155], [-4.041, 11.673, 21.13]]}, "structure_relaxed_in_r2scan": {"lattice_angstrom": [[4.718, 2.724, 0.0], [-6.291, 10.896, 0.0], [-2.297, 4.401, 36.927]], "species": ["Ir", "Ir", "Ir", "Ir", "Ir", "Si", "Si", "Si", "Ir", "Ir", "Ir", "Ir", "Si", "Si", "Ir", "Si", "Al", "Al", "N", "Al", "Al", "Al", "Al", "N", "N", "N", "N", "N", "Al", "N", "N", "Al", "Ga", "Ga", "N", "Ga", "Ga", "Ga", "Ga", "N", "N", "N", "N", "N", "N", "N", "Ga", "Ga", "Al", "Al", "Al", "Al", "Al", "Al", "Al", "Al", "N", "N", "N", "N", "N", "N", "N", "N", "Ga", "Ga", "Ga", "Ga", "Ga", "Ga", "Ga", "Ga", "N", "N", "N", "N", "N", "N", "N", "N", "Al", "Al", "Al", "Al", "Al", "Al", "Al", "Al", "N", "N", "N", "N", "N", "N", "N", "N", "Ga", "Ga", "Ga", "Ga", "Ga", "Ga", "Ga", "Ga", "N", "N", "N", "N", "N", "N", "N", "N", "Al", "Al", "Al", "Al", "Al", "Al", "Al", "Al", "N", "N", "N", "N", "N", "N", "N", "N", "Ga", "Ga", "Ga", "Ga", "Ga", "Ga", "Ga", "Ga", "N", "N", "N", "N", "N", "N", "N", "N", "Al", "Al", "Al", "Al", "Al", "Al", "Al", "Al", "N", "N", "N", "N", "N", "N", "N", "N", "Si", "Si", "Si", "Si", "Ir", "Ir", "Ir", "Ir", "Ir", "Si", "Si", "Ir", "Si", "Ir", "Ir", "Ir", "Ir", "Ir", "Ir", "Si", "Si", "Si", "Ir", "Ir", "Ir", "Ir", "Ir", "Ir", "Si", "Si", "Si", "Ir", "Ir", "Ir", "Ir", "Ir", "Ir", "Si", "Si", "Si", "Ir", "Ir", "Ir", "Ir", "Ir", "Ir", "Si", "Si", "Si"], "cartesian_positions_angstrom": [[2.45, 2.185, -15.234], [-1.698, 9.67, -14.944], [0.459, 6.232, -15.134], [-1.781, 4.722, -14.593], [-4.09, 8.08, -13.937], [-1.128, 12.422, -13.562], [0.712, 8.482, -13.645], [3.205, 5.251, -13.49], [0.941, 3.909, -13.615], [-3.23, 11.294, -13.202], [-1.324, 7.362, -13.274], [0.328, 1.139, -12.839], [2.949, 2.754, -13.016], [-0.822, 5.159, -12.554], [1.36, 6.475, -12.506], [-2.529, 9.213, -12.682], [-3.143, 10.977, -10.642], [-1.513, 8.087, -10.555], [-3.11, 9.088, -10.01], [0.015, 0.123, -10.592], [1.493, 2.688, -10.56], [3.07, 5.501, -10.489], [-3.1, 5.333, -10.461], [1.589, 6.343, -9.64], [-1.529, 11.85, -10.049], [0.034, 9.077, -10.006], [3.078, 3.646, -9.971], [-4.686, 11.814, -9.882], [-4.683, 8.176, -10.565], [-0.024, 3.599, -9.869], [-1.582, 6.342, -9.828], [0.056, 5.459, -10.252], [-1.564, 11.822, -8.034], [0.007, 9.086, -7.983], [-4.713, 8.185, -7.337], [-4.707, 11.803, -7.95], [3.124, 3.627, -7.981], [-1.59, 6.362, -7.882], [-0.006, 3.597, -7.901], [-0.03, 5.421, -7.228], [4.71, 2.722, -7.316], [-3.117, 10.897, -7.318], [1.549, 8.202, -7.226], [-1.569, 8.199, -7.295], [1.58, 2.716, -7.264], [3.164, 5.408, -7.218], [-3.134, 9.093, -8.007], [1.581, 6.35, -7.751], [-0.001, 10.906, -5.415], [-3.135, 10.896, -5.41], [1.56, 8.192, -5.349], [-1.575, 8.19, -5.39], [3.158, 5.427, -5.345], [-0.013, 5.436, -5.348], [-0.0, -0.008, -5.408], [1.581, 2.715, -5.377], [-1.57, 11.803, -4.823], [-4.716, 11.792, -4.821], [-0.01, 9.096, -4.805], [-3.151, 9.083, -4.822], [1.573, 6.357, -4.804], [-1.576, 6.37, -4.8], [3.152, 3.616, -4.796], [0.007, 3.623, -4.789], [-1.573, 11.804, -2.846], [-4.718, 11.804, -2.846], [0.0, 9.08, -2.846], [-3.145, 9.08, -2.846], [1.573, 6.356, -2.846], [-1.573, 6.356, -2.846], [3.145, 3.632, -2.846], [0.0, 3.632, -2.846], [0.0, 10.896, -2.178], [-3.145, 10.896, -2.178], [1.573, 8.172, -2.178], [-1.573, 8.172, -2.178], [3.145, 5.448, -2.178], [0.0, 5.448, -2.178], [0.0, 0.0, -2.178], [1.573, 2.724, -2.178], [0.0, 10.896, -0.286], [-3.145, 10.896, -0.286], [1.573, 8.172, -0.286], [-1.573, 8.172, -0.286], [3.145, 5.448, -0.286], [0.0, 5.448, -0.286], [0.0, 0.0, -0.286], [1.573, 2.724, -0.286], [-1.573, 11.804, 0.286], [-4.718, 11.804, 0.286], [0.0, 9.08, 0.286], [-3.145, 9.08, 0.286], [1.573, 6.356, 0.286], [-1.573, 6.356, 0.286], [3.145, 3.632, 0.286], [0.0, 3.632, 0.286], [-1.573, 11.804, 2.252], [-4.718, 11.804, 2.252], [0.0, 9.08, 2.252], [-3.145, 9.08, 2.252], [1.573, 6.356, 2.252], [-1.573, 6.356, 2.252], [3.145, 3.632, 2.252], [0.0, 3.632, 2.252], [0.0, 10.896, 2.919], [-3.145, 10.896, 2.919], [1.573, 8.172, 2.919], [-1.573, 8.172, 2.919], [3.145, 5.448, 2.919], [0.0, 5.448, 2.919], [0.0, 0.0, 2.919], [1.573, 2.724, 2.919], [0.0, 10.902, 4.815], [-3.15, 10.897, 4.811], [1.578, 8.169, 4.816], [-1.573, 8.172, 4.809], [3.146, 5.446, 4.81], [-0.002, 5.445, 4.813], [-0.002, 0.003, 4.809], [1.57, 2.724, 4.821], [-1.581, 11.81, 5.38], [-4.724, 11.801, 5.391], [0.001, 9.08, 5.366], [-3.141, 9.086, 5.387], [1.574, 6.346, 5.384], [-1.566, 6.357, 5.39], [3.149, 3.635, 5.391], [-0.007, 3.63, 5.394], [-0.004, 9.077, 7.314], [1.569, 6.328, 7.344], [-1.6, 11.817, 7.338], [3.151, 3.638, 7.354], [-1.549, 6.359, 7.36], [-3.131, 9.099, 7.355], [-0.01, 3.626, 7.363], [1.562, 0.906, 7.358], [-3.147, 5.435, 7.948], [-4.73, 8.179, 7.941], [1.582, 2.73, 7.977], [-1.559, 8.182, 8.018], [0.01, 5.428, 8.041], [-3.158, 10.916, 8.033], [4.708, 2.718, 8.051], [3.134, 5.444, 8.06], [-3.097, 5.459, 9.806], [-4.686, 8.211, 9.796], [1.559, 2.716, 9.86], [-1.553, 8.184, 9.935], [-0.006, 5.377, 9.966], [-3.212, 10.928, 9.955], [-1.552, 2.73, 9.973], [-6.276, 10.914, 9.959], [-1.548, 6.344, 10.357], [-3.146, 9.11, 10.354], [0.073, 9.127, 10.421], [1.523, 0.972, 10.485], [0.033, 3.556, 10.492], [1.525, 6.383, 10.511], [-1.577, 11.755, 10.494], [3.107, 3.606, 10.526], [0.714, 9.508, 12.044], [1.544, 6.826, 12.236], [-1.186, 11.54, 12.213], [3.324, 3.719, 12.308], [0.635, 2.166, 12.331], [-1.843, 6.005, 12.456], [-3.596, 9.043, 12.448], [2.986, 5.762, 13.641], [-1.354, 13.294, 13.652], [0.322, 4.052, 13.818], [-4.164, 11.843, 13.793], [-0.224, 8.901, 14.006], [-2.289, 7.755, 14.029], [0.323, 6.341, 14.167], [-2.19, 10.682, 14.127], [2.44, 3.199, 14.482], [-4.261, 8.856, 15.18], [-2.24, 5.449, 15.169], [0.087, 1.85, 15.342], [2.5, 5.69, 16.013], [0.46, 9.324, 16.206], [-1.653, 12.872, 16.028], [0.414, 4.523, 16.219], [-1.72, 8.044, 16.332], [-3.709, 11.669, 16.189], [3.037, 3.512, 17.239], [0.906, 7.154, 17.276], [-1.256, 10.756, 17.355], [0.964, 2.336, 17.497], [-1.219, 5.926, 17.395], [-3.351, 9.531, 17.333], [-1.293, 3.427, 18.184], [-3.482, 7.125, 18.366], [-5.46, 10.726, 18.182], [1.056, 4.838, 18.95], [-0.983, 8.301, 19.014], [-3.152, 12.231, 18.917], [3.272, 3.755, 19.637], [1.191, 7.233, 19.667], [-0.772, 11.081, 19.669], [0.645, 2.211, 19.856], [-1.542, 5.681, 19.743], [-3.393, 9.583, 19.723], [2.878, 5.765, 20.996], [0.536, 9.4, 21.041], [-1.432, 13.252, 20.922], [0.196, 4.262, 21.184], [-2.058, 7.783, 21.079], [-4.025, 11.692, 21.125]]}}], "notes_on_the_results": {"notes": ["the search could add or remove atoms at the chemical potentials given, as if from a reservoir, and the interface energy includes what that gained; had the two crystals been their only source, with pure elements left over or the alloy's proportions shifted, the same cells would give 2.29 J/m², or less if those elements reacted in turn"]}, "run_times": ["structure search with the learned potential PET-MAD, 2 runs (181 to 209 atoms): 703 to 926 s each on 16 vCPUs (AMD EPYC, Intel Xeon).", "r²SCAN relaxation in our DFT code, 2 runs (181 to 209 atoms): 402 to 1,797 s each on 16 vCPUs (Intel Xeon).", "r²SCAN single point in our DFT code (181 atoms): 1,522 s on 16 vCPUs (Intel Xeon).", "r²SCAN single point in our DFT code (209 atoms): 459 s on 16 vCPUs (Intel Xeon)."]}